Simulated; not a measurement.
{"formula": "RhSbP", "space_group": "P2_1/c", "property": "point defect", "of": {"defect": "N on P's site"}, "method": {"name": "r²SCAN supercell at one k-point, searched from several starting structures in PBEsol, corrected for its size, and set against HSE06's band edges", "program": "VASP 6.6.1, with our DFT code for the band edges and the permittivity, and pydefect 0.10.1 for the correction"}, "notes": ["Charges from +2 to −2 were calculated, in a supercell of 72 atoms whose images lie 11.5 Å apart. There, at one mean-value k-point, away from Γ, VASP relaxed 15 defect structures with PBEsol, and then, with r²SCAN, the best at each charge that the defect held. A relaxation stops, often at its first step in the second functional, once it is predicted to gain under 4 meV more in the first or 8 meV in the second, and that gain is counted. One that runs out of steps may have up to 50 meV left. The size correction (after Kumagai and Oba) uses a static permittivity of 30 to 32 by axis.", "N₂ is taken as no richer than at 1000 K and 1 bar, and all else is at 0 K.", "An electron that might trap itself beside it wasn't sought. Only the nearest neighbours are listed, so longer bonds may be left out."], "caution": "The crystal's structure or ground state is in some doubt; see the notes after the results.", "values": {"host_band_gap_eV": 0.73, "stable_charges": [0], "transition_levels": [], "formation_energy_with_fermi_level_at_valence_band_top_eV": {"0": 3.24}, "formation_energy_with_fermi_level_in_mid_gap_eV": 3.24, "growth_for_these_energies": {"favours_the_defect": "most", "chemical_potentials_from_elements_at_0_K_eV": {"N": -1.03, "P": -0.65}, "in_equilibrium_with": ["N₂ gas at 1000 K and 1 bar", "solid RhSb₂ from the Materials Project", "solid Rh₂P from the Materials Project"]}}, "structure": {"cell": {"a": 6.239, "b": 6.199, "c": 6.256, "beta": 113.52}, "sites": [["Rh", "4e", 0.2058, 0.0158, 0.2032], ["Sb", "4e", 0.3421, 0.6237, 0.1402], ["P", "4e", 0.1488, 0.1364, 0.8273]], "relaxed_in": "r²SCAN", "starting_structure": "a calculated one from the Alexandria database"}, "ground_state": {"method": "r²SCAN", "program": "our DFT code", "energy_above_hull_meV_per_atom": 0, "magnetic_order": "none"}, "notes_on_the_results": {"notes": ["Aligned by the mean electrostatic potential, HSE06's valence-band top lies 0.20 eV below r²SCAN's, and its conduction-band bottom 0.03 eV below r²SCAN's, whose gap is 0.56 eV with the supercell's settings. These values leave out spin–orbit coupling, which narrows the ground state's gap by 0.04 eV. Unless it is said below, a deep level stays put while those edges move, so its depth changes by that edge's shift.", "The defect is neutral at every Fermi level, with no level in the gap.", "At a charge of 0, it has 3 Rh at 2.14 to 2.47 Å and 1 Sb at 2.20 Å, where P had 3 Rh at 2.35 Å and 1 Sb at 2.56 Å.", "The remaining notes are on the crystal's structure and ground state.", "Without spin–orbit coupling, a narrow gap in r²SCAN of a compound of Sb, Te, Hg or Tl can be too wide as well as too narrow."], "on_the_method": {"known_error": "This sort of defect wasn't checked systematically, but donors' levels deeper than 0.1 eV were 0.4 eV from measured ones on average, and anion vacancies' 0.6 eV; formation energies were 0.5 eV off for Schottky and Frenkel pairs, nearly all in halides, and a like calculation of neutral oxygen vacancies was 0.8 eV off."}}, "run_times": {"this_property": ["Our DFT code, r²SCAN single point (12 atoms, 48 k-points): 12 s on 4 vCPUs (AMD EPYC).", "Our DFT code, HSE06 single point with band energies (12 atoms, 72 k-points, bands at 8 k-points): 3.5 min on 16 vCPUs (AMD EPYC).", "Our DFT code, r²SCAN single point with band energies (12 atoms, 96 k-points, bands at 4 k-points): 10 s on 4 vCPUs (AMD EPYC).", "Our DFT code, r²SCAN DFPT Γ-point phonons, permittivity and Born charges with their ground state (12 atoms, 180 k-points, 900-point k-mesh for the density and further k-points of its own for the field's response): 3.4 min on 16 vCPUs (AMD EPYC).", "pydefect, finite-size charge corrections, 12 runs: 2 to 3 s each on 4 vCPUs (AMD EPYC), summing to 28 s.", "Its runs, timed or not, include those on the perfect crystal, and any on an element, but not those behind its hull of competing phases."]}}